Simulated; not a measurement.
{"material": "amorphous Ge₃₆As₃₃Se₃₁", "family": "selector and phase-change alloys", "design": {"base": "Se", "second": "As", "second_percent": 33, "third": "Ge", "third_percent": 36, "fourth": null, "fourth_percent": 0}, "nominal_atomic_percent": {"As": 33.0, "Ge": 36.0, "Se": 31.0}, "method": "One cell of this glass, which learned potentials quenched from the melt and DFT then relaxed. One cell's values scatter about the glass's. The melts were cooled under a load, which was chosen to bring six trial glasses near their measured densities. So fast a quench leaves more disorder than a real glass has, and the composition may really crystallise or unmix. VASP then calculated the cells in r²SCAN+rVV10 at one k-point, without spin. A cell counts as relaxed if no force is over 0.15 eV/Å. A learned potential proposes how the ions follow a strain or a field, and directions in which it slides are pinned. That can leave one cell's modulus a fifth too high. The moduli are Voigt's averages, an upper bound. Neighbours are counted within 0.4 Å of the sum of their covalent radii but not across four-membered rings, and their means are over the atoms. The mean bond length averages each kind of bond's median. The formation energy is from the elements' crystals and molecules, whose runs had their own cutoff and k-meshes, with no correction. The electrons' responses are plain r²SCAN's. The spectrum is of independent electrons on a finer mesh, with the empty bands raised by HSE06's shift. Tauc's line is fitted where α is 100,000 to 400,000 per cm. The index is at 1550 nm, from that spectrum alone. The index leaves out the defects' absorption, below the Tauc gap or under 0.25 eV in r²SCAN. A nearly gapless cell's index can be a fifth from the others'.", "check_against_measurements": {"summary": "Against measurements on chalcogenide films and glasses, this method's mean error, and its root-mean-square error in a change, were: density 3% low and 4% (32 cases, and 1 with no value); Young's modulus 14% low and 20% (32 cases); index 7% high and 11% (18 cases); dielectric constant κ 4% high and 24% (8 cases, and 2 with no value); Tauc gap 22% low and 29% (27 cases). Over amorphous materials of all sorts, they were 1% high and 2% for 50 bond lengths, and 1% high and 13% for 53 coordination numbers. Between like materials the Tauc gap did no better than predicting no change. There were too few cases to judge dielectric constant κ. No formation energy or thermal conductivity was compared.", "properties": {"density": {"bar": "met", "least_change_taken_as_resolved": "10%"}, "Young's modulus": {"bar": "missed, with an error in a change of 20%, against a bar of 13% and 44% for predicting no change", "least_change_taken_as_resolved": "22%"}, "refractive index": {"bar": "missed, with an error in a change of 11%, against a bar of 3.5% and 22% for predicting no change", "least_change_taken_as_resolved": "13%"}, "mean bond length": {"bar": "missed, with an error in a change of 2.7% among films, against a bar of 2% and 22% for predicting no change", "least_change_taken_as_resolved": "4%"}, "mean coordination number": {"bar": "missed, with an error in a change of 13% (15% among films), against a bar of 10% and 69% for predicting no change", "least_change_taken_as_resolved": "17%"}}, "failed": {"Tauc gap, between like materials": "an error in a change of 29%, against a bar of 9% and 24% for predicting no change"}}, "atoms_in_the_cell": {"As": 34, "Ge": 37, "Se": 32}, "density_g_per_cm3": 4.698, "youngs_modulus_gpa": 31.003, "mean_coordination": 3.049, "mean_bond_length_angstrom": 2.468, "formation_energy_ev_per_atom": -0.023, "bulk_modulus_gpa": 23.848, "shear_modulus_gpa": 12.079, "failures": [], "structure_from_the_learned_potential": {"cubic_cell_side_angstrom": 14.014, "positions_angstrom": {"As": [[10.271, 10.137, 9.927], [8.945, 8.785, 6.512], [7.576, 12.105, 8.408], [1.029, 1.886, 10.745], [4.504, 4.472, 5.195], [3.912, 4.424, 8.745], [3.271, 2.988, 6.801], [0.805, 10.912, 13.198], [8.852, 4.13, 3.477], [1.613, 0.192, 2.25], [4.644, 1.679, 13.94], [11.437, 13.014, 12.651], [2.867, 1.195, 4.13], [3.777, 11.136, 10.26], [11.231, 3.606, 3.195], [12.662, 10.368, 5.851], [10.06, 4.089, 11.905], [7.616, 12.906, 10.705], [11.273, 0.974, 6.486], [7.604, 1.817, 5.05], [13.593, 12.615, 9.634], [10.034, 12.176, 8.54], [11.334, 9.542, 0.239], [13.464, 12.816, 0.102], [13.036, 9.416, 12.412], [7.848, 5.077, 11.714], [0.506, 3.576, 12.522], [9.883, 11.516, 13.834], [6.389, 14.012, 6.191], [11.404, 6.151, 11.678], [4.776, 3.485, 12.246], [5.551, 13.395, 13.624], [6.295, 3.516, 8.657], [6.856, 2.878, 11.016]], "Ge": [[13.227, 4.788, 10.792], [4.809, 13.756, 4.309], [11.626, 3.36, 5.733], [9.835, 0.656, 4.53], [12.649, 11.096, 1.684], [4.099, 3.071, 3.224], [3.353, 2.669, 10.412], [1.506, 12.036, 11.099], [12.142, 11.96, 4.037], [6.902, 8.051, 9.959], [12.137, 11.232, 11.085], [8.734, 10.947, 11.699], [2.077, 2.005, 0.435], [0.67, 7.343, 1.691], [4.505, 9.268, 11.765], [7.176, 9.756, 4.863], [8.352, 3.061, 7.093], [2.49, 5.82, 4.793], [11.023, 4.014, 0.311], [0.165, 11.678, 7.398], [10.882, 2.032, 10.506], [6.805, 7.973, 1.502], [13.206, 7.236, 4.864], [1.098, 9.051, 4.739], [0.069, 3.527, 6.396], [4.144, 11.491, 6.93], [7.358, 9.657, 8.132], [9.265, 6.563, 3.025], [6.026, 2.173, 1.952], [3.691, 8.545, 0.028], [4.143, 10.384, 1.792], [13.031, 0.078, 5.015], [0.338, 5.757, 7.618], [5.189, 12.899, 11.228], [11.044, 1.263, 2.263], [5.185, 1.595, 7.598], [10.312, 10.802, 6.524]], "Se": [[0.281, 4.953, 4.273], [12.348, 3.405, 9.077], [0.67, 9.924, 2.267], [2.79, 7.635, 3.272], [6.497, 13.913, 2.574], [6.585, 10.322, 1.371], [9.046, 1.579, 8.773], [4.106, 0.476, 9.46], [4.633, 7.407, 10.235], [1.984, 0.186, 12.172], [3.559, 12.387, 0.433], [1.748, 7.336, 13.487], [7.126, 9.124, 12.145], [13.596, 1.473, 3.135], [9.712, 12.11, 4.438], [8.04, 3.302, 1.308], [12.427, 7.086, 7.111], [11.246, 7.833, 3.529], [2.06, 10.265, 7.596], [8.904, 7.207, 0.751], [9.82, 4.816, 6.567], [5.426, 9.243, 6.745], [12.259, 6.122, 13.935], [0.984, 13.622, 6.263], [0.941, 6.134, 9.886], [12.686, 2.358, 13.469], [8.352, 6.22, 9.638], [2.768, 4.104, 1.611], [7.017, 7.377, 3.87], [3.881, 11.591, 4.428], [2.227, 7.045, 6.787], [5.169, 6.698, 0.438]]}}, "structure_relaxed_by_dft": {"cubic_cell_side_angstrom": 13.999, "positions_angstrom": {"As": [[10.194, 10.293, 9.886], [8.97, 8.756, 6.556], [7.444, 12.108, 8.362], [0.957, 1.902, 10.724], [4.634, 4.527, 5.235], [3.955, 4.402, 8.884], [3.404, 3.05, 6.854], [0.786, 10.857, 13.204], [8.959, 4.102, 3.445], [1.733, 0.174, 2.372], [4.576, 1.665, 0.057], [11.432, 13.023, 12.713], [2.967, 1.191, 4.257], [3.776, 11.166, 10.274], [11.342, 3.519, 3.129], [12.62, 10.343, 5.888], [9.979, 4.17, 11.827], [7.533, 13.034, 10.638], [11.215, 0.974, 6.469], [7.708, 1.794, 4.787], [13.592, 12.63, 9.617], [9.902, 12.277, 8.416], [11.286, 9.521, 0.224], [13.474, 12.753, 0.177], [12.979, 9.421, 12.364], [7.75, 5.128, 11.828], [0.421, 3.598, 12.518], [9.842, 11.534, 13.835], [6.566, 0.091, 6.157], [11.335, 6.21, 11.64], [4.662, 3.418, 12.35], [5.458, 13.406, 13.595], [6.338, 3.56, 8.925], [6.806, 2.862, 11.314]], "Ge": [[13.127, 4.766, 10.763], [4.867, 13.679, 4.392], [11.722, 3.304, 5.659], [9.874, 0.619, 4.435], [12.655, 11.005, 1.731], [4.198, 3.048, 3.308], [3.3, 2.622, 10.44], [1.503, 12.034, 11.124], [12.164, 11.925, 4.038], [6.892, 8.038, 9.949], [12.096, 11.291, 11.065], [8.649, 11.075, 11.677], [2.066, 1.977, 0.572], [0.749, 7.367, 1.689], [4.513, 9.313, 11.782], [7.167, 9.711, 4.919], [8.017, 3.433, 6.673], [2.565, 5.793, 4.808], [10.939, 3.906, 0.204], [0.145, 11.636, 7.416], [10.535, 2.114, 10.262], [6.801, 7.952, 1.527], [13.246, 7.244, 4.845], [1.195, 9.011, 4.81], [0.18, 3.509, 6.377], [4.148, 11.409, 7.013], [7.319, 9.616, 8.125], [9.361, 6.532, 2.995], [6.123, 2.112, 2.035], [3.699, 8.527, 0.013], [4.026, 10.324, 1.813], [13.015, 0.067, 5.028], [0.33, 5.718, 7.614], [5.117, 13.021, 11.164], [11.177, 1.185, 2.225], [5.373, 1.688, 7.666], [10.266, 10.814, 6.473]], "Se": [[0.352, 4.961, 4.266], [12.348, 3.308, 9.045], [0.741, 9.909, 2.29], [2.863, 7.643, 3.303], [6.359, 13.731, 2.473], [6.525, 10.282, 1.436], [8.865, 1.833, 8.379], [4.004, 0.465, 9.355], [4.628, 7.443, 10.244], [1.828, 0.193, 12.223], [3.479, 12.33, 0.352], [1.747, 7.323, 13.429], [7.097, 9.17, 12.116], [13.693, 1.484, 3.185], [9.714, 12.028, 4.331], [8.201, 3.087, 1.263], [12.439, 7.082, 7.076], [11.342, 7.845, 3.448], [2.013, 10.223, 7.741], [8.9, 7.214, 0.738], [9.916, 4.846, 6.21], [5.374, 9.142, 6.749], [12.246, 6.005, 13.883], [0.991, 13.537, 6.257], [0.881, 6.116, 9.881], [12.613, 2.236, 13.313], [8.278, 6.167, 9.663], [2.803, 4.065, 1.706], [7.094, 7.331, 3.885], [3.838, 11.564, 4.548], [2.253, 7.008, 6.809], [5.2, 6.669, 0.425]]}}, "run_times": ["melt and quench on a learned NEP in LAMMPS, and an anneal on PET-MAD-S 1.6, 6 runs (97 to 103 atoms): 783 to 1,622 s each on 4 vCPUs (AMD EPYC, Intel Xeon).", "r²SCAN+rVV10 relaxation in VASP, 6 runs (97 to 103 atoms): 679 to 1,592 s each on 16 vCPUs (AMD EPYC, Intel Xeon).", "r²SCAN response to a field in VASP, with no result: 4,058 s on 16 vCPUs (Intel Xeon).", "r²SCAN+rVV10 elastic constants in VASP, 6 runs (97 to 103 atoms): 664 to 1,262 s each on 16 vCPUs (AMD EPYC, Intel Xeon).", "HSE06 levels in VASP, 4 runs (97 to 103 atoms): 158 to 202 s each on 16 vCPUs (AMD EPYC, Intel Xeon).", "r²SCAN optical spectrum in VASP, 4 runs (97 to 103 atoms): 388 to 799 s each on 16 vCPUs (AMD EPYC, Intel Xeon).", "r²SCAN response to a field in VASP, 3 runs (97 to 103 atoms): 2,618 to 3,040 s each on 16 vCPUs (AMD EPYC).", "r²SCAN+rVV10 force constants in VASP, 3 runs (97 to 103 atoms): 459 to 883 s each on 16 vCPUs (AMD EPYC, Intel Xeon)."]}